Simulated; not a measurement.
{"series": "Defects between the atoms in AlAs, at a charge of +2, as scatterers of heat", "what_changes": "the guest", "about": "These values are gathered from the members' own records, and the series may have further members that aren't given here. A pair of members is compared in the methods that have both. The methods disagree on it if two put it in opposite orders, each by more than any stated margin, and it's otherwise too close to tell if one is within that margin. Signs are counted likewise. A percentage is null where the mean size is within the margin. Agreement between methods doesn't show that they're right.", "quantities": [{"quantity": "the thermal resistivity that 1e20 defects per cm³ add at 300 K, in m K/kW", "methods_and_checks": ["Each value is from VASP's force constants in that method, our T-matrix for one defect, and phono3py's Boltzmann equation, with our own sum over the three lowest branches. HSE06 and PBEsol take part of their force constants from r²SCAN, so the three aren't independent. Scattering by free carriers is left out, and for dopants that give them the measured added resistivity is typically four times r²SCAN's. For other impurities r²SCAN's is typically off by a factor of 1.6, either way. Both missed our pass mark of 1.5. Defects nearly always lower the conductivity, so the tally of signs says little here."], "members": [{"member": "Mg", "r²SCAN": 9.17, "HSE06": 9.06, "PBEsol": 9.43}, {"member": "Si", "r²SCAN": 26.1, "HSE06": 26.0, "PBEsol": 22.2}, {"member": "Zn", "r²SCAN": 16.5, "HSE06": 16.1, "PBEsol": 16.3}], "agreement": {"all methods": {"on_each_member's_sign": {"agree": 3, "disagree": 0}, "on_each_pair's_order": {"agree": 3, "disagree": 0}}, "HSE06 against r²SCAN": {"on_each_member's_sign": {"agree": 3, "disagree": 0}, "on_each_pair's_order": {"agree": 3, "disagree": 0}, "mean_difference": -0.203, "mean_absolute_difference_as_percent_of_the_mean_size": 1.2, "mean_absolute_difference_in_changes_between_members_as_percent_of_their_mean_size": 1.8}, "PBEsol against r²SCAN": {"on_each_member's_sign": {"agree": 3, "disagree": 0}, "on_each_pair's_order": {"agree": 3, "disagree": 0}, "mean_difference": -1.28, "mean_absolute_difference_as_percent_of_the_mean_size": 8.4, "mean_absolute_difference_in_changes_between_members_as_percent_of_their_mean_size": 24.6}}}, {"quantity": "the fall in the conductivity, as a mean over directions, at 300 K with 1e20 defects per cm³, in per cent", "methods_and_checks": ["Each value is from VASP's force constants in that method, our T-matrix for one defect, and phono3py's Boltzmann equation, with our own sum over the three lowest branches. HSE06 and PBEsol take part of their force constants from r²SCAN, so the three aren't independent. Scattering by free carriers is left out, and for dopants that give them the measured added resistivity is typically four times r²SCAN's. For other impurities r²SCAN's is typically off by a factor of 1.6, either way. Both missed our pass mark of 1.5. Defects nearly always lower the conductivity, so the tally of signs says little here."], "members": [{"member": "Mg", "r²SCAN": 47.8, "HSE06": 47.4, "PBEsol": 40.0}, {"member": "Si", "r²SCAN": 72.3, "HSE06": 72.2, "PBEsol": 61.0}, {"member": "Zn", "r²SCAN": 62.2, "HSE06": 61.6, "PBEsol": 53.5}], "agreement": {"margin": 1.0, "all methods": {"on_each_member's_sign": {"agree": 3, "disagree": 0}, "on_each_pair's_order": {"agree": 3, "disagree": 0}}, "HSE06 against r²SCAN": {"on_each_member's_sign": {"agree": 3, "disagree": 0}, "on_each_pair's_order": {"agree": 3, "disagree": 0}, "mean_difference": -0.367, "mean_absolute_difference_as_percent_of_the_mean_size": 0.6, "mean_absolute_difference_in_changes_between_members_as_percent_of_their_mean_size": 2.0}, "PBEsol against r²SCAN": {"on_each_member's_sign": {"agree": 3, "disagree": 0}, "on_each_pair's_order": {"agree": 3, "disagree": 0}, "mean_difference": -9.27, "mean_absolute_difference_as_percent_of_the_mean_size": 15.2, "mean_absolute_difference_in_changes_between_members_as_percent_of_their_mean_size": 14.3}}}]}